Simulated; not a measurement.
{"formula": "TiFeNiSn", "space_group": "F-43m", "property": "orbital make-up of the electronic states", "method": {"name": "r²SCAN, with Löwdin's projections of the states", "program": "our DFT code", "known_error": "In our tests on 61 crystals, our DFT code and VASP agreed within 0.05 eV on a centre and 1 point on a share nine times in ten, but another choice of orbitals often changes a share by 10 to 60% of itself, and typically moves a centre by 0.1 eV, or by 0.3 for an early metal's d and 0.7 for a metal's p."}, "notes": ["Our DFT code projects the states on free atoms' orbitals, made orthogonal by Löwdin's method, and our own script averages over energy, so counts and shares are approximate.", "A shell's centre is the mean energy of the middle 80% of its filled states, over all its element's atoms, and its marks are the means around their 10% and 90% points. Its count includes its share of the bonds, so a formally empty shell has one too.", "Energies are from the Fermi level, and states are counted down to −12 eV, or −17 for Ti 3d, Sn 5s and Sn 5p. A shell may have gaps between its marks, so its centre is a mean and needn't be a level. Weight in a distant band can pull a mark far out, and the centre too.", "Densities of states are of both spins, and are converged to about 5%, except beside narrow peaks and in dips. Those at the Fermi level are averaged over about 0.1 eV, so beside a steep edge they take in its tail.", "The rest of the states lies in shells that aren't named, such as most elements' outer s, or in no orbital, as between the atoms. Most metals' empty p shells aren't projected on, so their neighbours' counts and shares take in part of that weight.", "These states are calculated without spin–orbit coupling, which would split Sn 5p.", "The remaining notes are on the crystal's structure and ground state.", "r²SCAN puts the magnetic metals Cr, Fe and Co too low in energy beside many of their compounds, so one that has been made can seem unstable, most of all where that element is among its competing phases.", "r²SCAN can give a metal moments that are too large, or that the real one lacks, and can choose the wrong order."], "caution": "The crystal's structure or ground state is in some doubt; see the notes after the results.", "values": {"filled_shells": {"Ti 3d": {"electrons_per_atom": 3.0, "centre_eV": -2.15, "lower_mark_eV": -4.9, "upper_mark_eV": -0.4}, "Fe 3d": {"electrons_per_atom": 7.0, "centre_eV": -2.01, "lower_mark_eV": -3.8, "upper_mark_eV": -0.7}, "Ni 3d": {"electrons_per_atom": 8.9, "centre_eV": -2.32, "lower_mark_eV": -3.6, "upper_mark_eV": -1.1}, "Sn 5s": {"electrons_per_atom": 1.4, "centre_eV": -8.93, "lower_mark_eV": -10.2, "upper_mark_eV": -5.3}, "Sn 5p": {"electrons_per_atom": 3.3, "centre_eV": -4.09, "lower_mark_eV": -6.0, "upper_mark_eV": -1.5}}, "states_at_the_fermi_level_per_eV_per_atom": 0.55, "mean_states_per_eV_per_atom_in_ranges_from_the_fermi_level": {"−1.5 to 0 eV": 0.95, "−0.3 to 0 eV": 0.58, "0 to 0.3 eV": 0.47, "0 to 1.5 eV": 0.68}, "shares_at_the_fermi_level_percent": {"Ti 3d": 36, "Ni 3d": 29, "Fe 3d": 18, "Sn 5p": 9, "Sn 5s": 1, "the rest": 8}, "states_at_the_fermi_level_per_eV_per_atom_of_its_element": {"Ti 3d": 0.79, "Fe 3d": 0.41, "Ni 3d": 0.64, "Sn 5s": 0.013, "Sn 5p": 0.19}}, "structure": {"cell": {"a": 6.104}, "sites": [["Ti", "4a", 0, 0, 0], ["Fe", "4c", 0.25, 0.25, 0.25], ["Ni", "4d", 0.75, 0.75, 0.75], ["Sn", "4b", 0.5, 0.5, 0.5]], "relaxed_in": "r²SCAN", "starting_structure": "a calculated one from the Open Quantum Materials Database"}, "ground_state": {"method": "r²SCAN", "program": "our DFT code", "energy_above_hull_meV_per_atom": 150, "magnetic_order": "antiferromagnetic"}, "notes_on_the_results": {"notes": ["Within 1.5 eV of the Fermi level the density of states, per eV and atom and averaged over about 0.1 eV, is highest (1.54) at −1.25 eV. Within 1.5 eV of the Fermi level it is lowest (0.35) at +0.40 eV.", "The remaining notes are on the crystal's structure and ground state.", "In its magnetic order, a distortion strains the crystal by up to 0.3%, which is averaged out in the structure that is given."]}, "run_times": {"this_property": ["Our DFT code, r²SCAN single point with density of states (8 atoms, 384 k-points, 2,475-point k-mesh for the density of states, spin-polarised): 57 s on 16 vCPUs (Intel Xeon)."]}}